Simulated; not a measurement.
{"formula": "Y2TeSe2", "space_group": "Immm", "property": "point defect", "of": {"defect": "interstitial Te"}, "method": {"name": "HSE06 supercell at one k-point, with the atoms held where r²SCAN+rVV10 left them after a search in PBEsol, and corrected for its size", "program": "VASP 6.6.1, with our DFT code for the band gap and the permittivities, and pydefect 0.10.1 for the correction", "known_error": "This sort of defect wasn't checked systematically, but donors' levels deeper than 0.1 eV were 0.3 eV from measured ones on average, and anion vacancies' 0.5 eV; it binds localised holes less deeply than our study in r²SCAN, by up to 2 eV in the widest gaps."}, "notes": ["Charges from +4 to −2 were calculated, in a supercell of 50 atoms whose images lie 12.0 Å apart. There, at one mean-value k-point, away from Γ, VASP relaxed 36 defect structures with PBEsol, and then, with r²SCAN+rVV10, the best at each charge that the defect held. A relaxation stops, often at its first step in the second functional, once it is predicted to gain under 4 meV more in the first or 8 meV in the second, and that gain is counted. One that runs out of steps may have up to 50 meV left. The size correction (after Kumagai and Oba) uses a static permittivity of 11.9 to 16.4 by axis.", "Each charge's spin was chosen at a k-point that splits degenerate levels, and in PBEsol unless another came close there, so a higher one may be the true one. Only its likeliest places were calculated, so a lower one may have been missed. Only the nearest neighbours are listed, so longer bonds may be left out.", "The remaining notes are on the crystal's structure and ground state.", "The gap in r²SCAN+rVV10 is typically 20 to 30% too narrow, by our tests.", "With spin–orbit coupling a gap in r²SCAN+rVV10 is usually too narrow, so it needn't be nearer the real one than the gap without."], "caution": "Some of these results are doubtful; see the notes after them.", "values": {"host_band_gap_eV": 2.14, "stable_charges": [4, 0, -1, -2], "further_charges_may_be_stable": true, "transition_levels": [{"charges": "+4/0", "above_valence_band_eV": 0.11, "below_conduction_band_eV": 2.02}, {"charges": "0/-1", "above_valence_band_eV": 1.95, "below_conduction_band_eV": 0.19}, {"charges": "-1/-2", "above_valence_band_eV": 2.12, "below_conduction_band_eV": 0.01}]}, "structure": {"cell": {"a": 4.225, "b": 5.631, "c": 13.301}, "sites": [["Y", "4i", 0, 0, 0.1658], ["Te", "2b", 0, 0.5, 0.5], ["Se", "4j", 0.5, 0, 0.3096]], "relaxed_in": "r²SCAN+rVV10", "starting_structure": "a calculated one, made by putting other elements into a structure from the Materials Project or the Crystallography Open Database and relaxing it with the learned potential PET-OMat"}, "ground_state": {"method": "r²SCAN+rVV10", "program": "our DFT code", "energy_above_hull_meV_per_atom": 14, "magnetic_order": "none"}, "notes_on_the_results": {"notes": ["VASP then ran HSE06 on eight of the defect's structures and on the perfect cell, with the atoms held. Those are the states that were stable in r²SCAN or might become so, and the hybrid hasn't tested any other charge. The valence-band top is the perfect cell's highest level, moved by r²SCAN's step from its k-point to the true top, and the gap of 2.1 eV is HSE06's by our DFT code. These values leave out spin–orbit coupling, which narrows the ground state's gap by 0.15 eV.", "As the Fermi level rises through the gap, the defect's charge goes from +4 to 0, then −1, then −2. (+4/0) lies 0.11 eV above the valence-band top and 2.02 eV below the conduction-band bottom. It takes more than one electron at once (negative U), and there the charge +3 lies 0.07 eV higher, +2 lies 0.43 eV higher and +1 lies 0.10 eV higher. (0/−1) lies 1.95 eV above the valence-band top and 0.19 eV below the conduction-band bottom. (−1/−2) lies 2.12 eV above the valence-band top and 0.01 eV below the conduction-band bottom.", "Counting from the valence-band top, the study from r²SCAN+rVV10's energies, in the same gap, has (+4/+1) at 0.09 eV; (+1/0) at 0.10 eV; (0/−1) unsettled at 1.83 eV; (−1/−2) at 2.12 eV. That study's energy at a charge of −1 isn't plain r²SCAN's, whose self-interaction tends to spread a carrier. The trapped hole's energy is taken from its orbital, as calculated in the same structure without that carrier.", "At a charge of −2, it has 4 Y at 3.18 to 3.21 Å, 1 Te at 3.42 Å and 4 Se at 3.55 Å, and one Te atom has moved 1.7 Å away from it. At a charge of −1, with one unpaired electron and 76% of the atoms' spin on two Te, it has 1 Te at 3.10 Å, 4 Y at 3.21 Å and 4 Se at 3.61 Å, and one Te atom has moved 1.6 Å away from it. At a charge of 0, it has 1 Te at 2.80 Å and 4 Y at 3.26 Å, and one Te atom has moved 1.4 Å away from it. At a charge of +4, it has 2 Se at 2.75 Å and 4 Te at 3.12 Å.", "With self-interaction taken out, the study in r²SCAN traps a hole 2.12 eV from the valence-band top, at a charge of −1. Methods can differ by half an eV or more on such a carrier, even on one structure.", "That near the valence-band top, and at so high a charge, (+4/0) may not lie in the gap at all, given the error of the correction for the cell's size. That near the conduction-band bottom, and at so high a charge, (−1/−2) may not lie in the gap at all, given the error of the correction for the cell's size. The search stops at a charge of +4, though the defect has more electrons to lose. So a level may be missing where the Fermi level is low.", "The charge −1 is stable by only 0.09 eV, which is within this method's error, so it may not be stable at all."]}, "run_times": {"this_property": ["Our DFT code, r²SCAN single point, 2 runs (5 atoms): 6 s (64 k-points) and 6 s (240 k-points) on 4 vCPUs.", "Our DFT code, r²SCAN single point with band energies, 2 runs (5 atoms, 64 k-points): 5 s (bands at 9 k-points) and 10 s (bands at 78 k-points) on 4 vCPUs.", "Our DFT code, HSE06 single point with band energies (5 atoms, 72 k-points, bands at 5 k-points): 83 s on 16 vCPUs (Intel Xeon).", "Our DFT code, r²SCAN single point with band energies (5 atoms, 135 k-points, bands at 4 k-points): 10 s on 4 vCPUs (Intel Xeon).", "Our DFT code, r²SCAN DFPT Γ-point phonons, permittivity and Born charges with their ground state (5 atoms, 96 k-points, further k-points of its own for the field's response): 27 s on 16 vCPUs (Intel Xeon).", "pydefect, finite-size charge corrections, 52 runs: 1 to 3 s each on 4 vCPUs, summing to 1.8 min.", "Its runs, timed or not, include those on the perfect crystal, and the semilocal search for the defect's structures."]}}